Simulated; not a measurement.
{"formula": "Zn3Te2Se", "space_group": "Cc", "property": "point defect", "of": {"defect": "interstitial Te"}, "method": {"name": "HSE06 supercell at one k-point, with the atoms held where r²SCAN+rVV10 left them after a search in PBEsol, and corrected for its size", "program": "VASP 6.6.1, with our DFT code for the band gap and the permittivities, and pydefect 0.10.1 for the correction", "known_error": "This sort of defect wasn't checked systematically, but donors' levels deeper than 0.1 eV were 0.3 eV from measured ones on average, and anion vacancies' 0.5 eV."}, "notes": ["Charges from +2 to −2 were calculated, in a supercell of 48 atoms whose images lie 11.1 Å apart. There, at one mean-value k-point, away from Γ, VASP relaxed 22 defect structures with PBEsol, and then, with r²SCAN+rVV10, the best at each charge that the defect held. A relaxation stops, often at its first step in the second functional, once it is predicted to gain under 4 meV more in the first or 8 meV in the second, and that gain is counted. One that runs out of steps may have up to 50 meV left. The size correction (after Kumagai and Oba) uses a static permittivity of 10.1 to 10.2 by axis.", "Only its likeliest places were calculated, so a lower one may have been missed. Only the nearest neighbours are listed, so longer bonds may be left out.", "The remaining notes are on the crystal's structure and ground state.", "The gap in r²SCAN+rVV10 is typically 20 to 30% too narrow, by our tests.", "With spin–orbit coupling a gap in r²SCAN+rVV10 is usually too narrow, so it needn't be nearer the real one than the gap without."], "structure": {"cell": {"a": 7.269, "b": 12.589, "c": 7.265, "beta": 109.43}, "sites": [["Zn", "4a", 0, 0.0751, 0], ["Zn", "4a", 0.0044, 0.2396, 0.5187], ["Zn", "4a", 0.0268, 0.4165, 0.0199], ["Te", "4a", 0.3847, 0.0846, 0.1374], ["Te", "4a", 0.3854, 0.253, 0.6371], ["Se", "4a", 0.3853, 0.42, 0.1382]], "relaxed_in": "r²SCAN+rVV10", "starting_structure": "a calculated one from the Alexandria database"}, "values": {"host_band_gap_eV": 2.23, "stable_charges": [2, 0], "transition_levels": [{"charges": "+2/0", "above_valence_band_eV": 0.4, "below_conduction_band_eV": 1.82}]}, "ground_state": {"method": "r²SCAN+rVV10", "program": "our DFT code", "energy_above_hull_meV_per_atom": 13, "magnetic_order": "none"}, "notes_on_the_results": {"notes": ["VASP then ran HSE06 on four of the defect's structures and on the perfect cell, with the atoms held. Those are the states that were stable in r²SCAN or might become so, and the hybrid hasn't tested any other charge. The valence-band top is the perfect cell's highest level, moved by r²SCAN's step from its k-point to the true top, and the gap of 2.2 eV is HSE06's by our DFT code. These values leave out spin–orbit coupling, which narrows the ground state's gap by 0.21 eV.", "As the Fermi level rises through the gap, the defect's charge goes from +2 to 0. (+2/0) lies 0.40 eV above the valence-band top and 1.82 eV below the conduction-band bottom. It takes more than one electron at once (negative U), and there the charge +1 lies 0.22 eV higher. No negative state was found to be stable in the gap (though the crossing (0/−1) lies only 0.13 eV inside the conduction band).", "Counting from the valence-band top, the study from r²SCAN+rVV10's energies, in the same gap, has (+2/0) at 0.33 eV; (0/−1) at 2.19 eV.", "At a charge of 0, it has 1 Se at 2.49 Å and 3 Zn at 2.56 to 2.80 Å, and one Se atom has moved 1.6 Å away from it. At a charge of +2, it has 1 Zn at 2.54 Å and 2 Te at 2.73 Å, and one Zn atom has moved 1.3 Å away from it."]}, "run_times": {"this_property": ["Our DFT code, r²SCAN single point, 2 runs (12 atoms): 22 s (5×5×5 k-mesh) and 29 s (36 k-points) on 4 vCPUs.", "Our DFT code, r²SCAN single point with band energies, 2 runs (12 atoms, 36 k-points): 11 s (bands at 83 k-points) and 11 s (bands at 19 k-points) on 16 vCPUs (AMD EPYC).", "Our DFT code, r²SCAN single point with band energies (12 atoms, 4×4×4 k-mesh, bands at 4 k-points): 25 s on 4 vCPUs (AMD EPYC).", "Our DFT code, HSE06 single point with band energies (12 atoms, 36 k-points, bands at 2 k-points): 2.5 min on 16 vCPUs (AMD EPYC).", "Our DFT code, r²SCAN DFPT Γ-point phonons, permittivity and Born charges with their ground state (12 atoms, 60 k-points, 5×5×5 k-mesh for the density and further k-points of its own for the field's response): 3.7 min on 16 vCPUs (AMD EPYC).", "pydefect, finite-size charge corrections, 21 runs: 1 to 4 s each on 4 vCPUs (AMD EPYC), summing to 44 s.", "Its runs, timed or not, include those on the perfect crystal, and the semilocal search for the defect's structures."]}}